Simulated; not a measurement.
{"material": "amorphous Ta₇₃Zn₁₈W₉ oxide", "family": "optical oxide films and glasses", "design": {"base": "Ta", "second": "W", "second_percent": 9, "third": "Zn", "third_percent": 18, "fourth": null, "fourth_percent": 0}, "nominal_atomic_percent": {"O": 69.47, "Ta": 22.29, "W": 2.75, "Zn": 5.5}, "method": "The learned potential PET-MAD-S 1.6 cooled 6 melts of about 99 atoms (starting temperature 4100 to 4300 K) at 89 to 95 K/ps, with its pressure corrected to DFT's, to 45% of their starting temperature, and then to 300 K in a few ps. r²SCAN+rVV10 then relaxed each glass's atoms and volume at 0 K. Springs kept the hot anions from pairing. So fast a quench leaves more disorder than a real glass has, and the composition may really crystallise or unmix. VASP then calculated the cells in r²SCAN+rVV10 at one k-point, without spin. A cell counts as relaxed if no force is over 0.15 eV/Å. A learned potential proposes how the ions follow a strain or a field, and directions in which it slides are pinned. That can leave one cell's modulus a fifth too high. The moduli are Voigt's averages, an upper bound. Neighbours are counted within 1.32 times the cation's usual distance to its three nearest anions, and their means are over the cations. The mean bond length averages each kind of bond's median. The formation energy is from the elements' crystals and molecules, whose runs had their own cutoff and k-meshes, with no correction. The electrons' responses are plain r²SCAN's. The spectrum is of independent electrons on a finer mesh, with the empty bands raised by HSE06's shift. Tauc's line is fitted where α is 30,000 to 200,000 per cm, and no gap is given where it ends well below the cells' lowest transitions. The index is at 633 nm, from ε∞ in a finite field, with that spectrum's dispersion.", "check_against_measurements": {"summary": "Against measurements on dense films and bulk glasses of oxides and oxynitrides, this method's mean error, and its root-mean-square error in a change, were: density 1% low and 5% (45 cases); Young's modulus 18% low and 21% (29 cases); index 1% high and 3% (34 cases); dielectric constant κ 3% low and 37% (76 cases); Tauc gap 13% low and 23% (31 cases, and 1 with no value). Over amorphous materials of all sorts, they were 1% high and 2% for 50 bond lengths, and 1% high and 13% for 53 coordination numbers. No formation energy or thermal conductivity was compared.", "properties": {"density": {"bar": "met", "least_change_taken_as_resolved": "12%"}, "Young's modulus": {"bar": "missed, with an error in a change of 21% (23% among films), against a bar of 11% and 64% for predicting no change", "least_change_taken_as_resolved": "26%"}, "refractive index": {"bar": "missed, with an error in a change of 4.1% among films, against a bar of 3.5% and 19% for predicting no change", "least_change_taken_as_resolved": "7%"}, "dielectric constant κ": {"bar": "missed, with an error in a change of 37% (45% among films), against a bar of 15% and 90% for predicting no change", "least_change_taken_as_resolved": "57%"}, "Tauc gap": {"bar": "missed, with an error in a change of 23%, against a bar of 9% and 39% for predicting no change", "least_change_taken_as_resolved": "26%"}, "mean bond length": {"bar": "missed, with an error in a change of 2.7% among films, against a bar of 2% and 22% for predicting no change", "least_change_taken_as_resolved": "4%"}, "mean coordination number": {"bar": "missed, with an error in a change of 13% (15% among films), against a bar of 10% and 69% for predicting no change", "least_change_taken_as_resolved": "17%"}}}, "density_g_per_cm3": {"mean": 7.031, "standard_error": 0.121, "cells": 6}, "youngs_modulus_gpa": {"mean": 80.605, "standard_error": 3.483, "cells": 6}, "refractive_index": {"mean": 2.042, "standard_error": 0.027, "cells": 4}, "static_dielectric_constant": {"mean": 16.632, "standard_error": 0.941, "cells": 4}, "tauc_gap_ev": {"mean": 4.551, "standard_error": 0.066, "cells": 4}, "mean_coordination": {"mean": 5.331, "standard_error": 0.066, "cells": 6}, "mean_bond_length_angstrom": {"mean": 1.954, "standard_error": 0.006, "cells": 6}, "formation_energy_ev_per_atom": {"mean": -2.773, "standard_error": 0.007, "cells": 6}, "reuss_lower_bound_on_youngs_modulus_gpa": 73.773, "neighbours": {"O": {"Ta": {"number": 1.805, "median_distance_angstrom": 1.961}, "W": {"number": 0.19, "median_distance_angstrom": 1.836}, "Zn": {"number": 0.353, "median_distance_angstrom": 1.985}}, "Ta": {"O": {"number": 5.621, "median_distance_angstrom": 1.961}}, "W": {"O": {"number": 4.875, "median_distance_angstrom": 1.836}}, "Zn": {"O": {"number": 4.394, "median_distance_angstrom": 1.985}}}, "spectrum": {"note": "Near and below the gap it includes the defect states that so fast a quench leaves.", "photon_energy_ev": [3.6, 4.1, 4.6, 5.1, 5.6, 6.1, 6.6, 7.1, 7.6], "epsilon_2": [0.0, 0.001, 0.121, 0.667, 2.393, 4.31, 5.285, 5.183, 4.875]}, "notes_on_the_results": {"remarks": ["HSE06's highest filled and lowest empty levels at Γ, which may be a defect's, lie 4.28, 4.65, 4.42, 4.23 eV apart in the cells. It puts the six levels on each side of the gap 1.09 eV further apart, on average, than r²SCAN does.", "Tauc's line is fitted to the cells' mean r²SCAN spectrum of independent electrons, raised by that much, where α is 30,000 to 200,000 cm⁻¹. α first reaches 10,000 cm⁻¹ at 4.60 eV and 100,000 cm⁻¹ at 5.25 eV.", "The cells' own indices are 2.079, 1.960, 2.073, 2.053, and those cells' mean density is 6.970 g/cm³."]}, "run_times": ["melt and quench on the learned potential PET-MAD-S 1.6 (with VASP's single points, to correct its pressure), 6 runs (97 to 101 atoms): 7,798 to 8,790 s each on 4 vCPUs (AMD EPYC).", "r²SCAN+rVV10 relaxation in VASP, 6 runs (97 to 101 atoms): 924 to 3,893 s each on 16 vCPUs (AMD EPYC, Intel Xeon).", "r²SCAN response to a field in VASP, 4 runs (97 to 101 atoms): 2,451 to 6,318 s each on 16 vCPUs (AMD EPYC, Intel Xeon).", "r²SCAN+rVV10 force constants in VASP, 4 runs (97 to 101 atoms): 928 to 3,127 s each on 16 vCPUs (AMD EPYC, Intel Xeon).", "r²SCAN+rVV10 elastic constants in VASP, 6 runs (97 to 101 atoms): 1,688 to 3,969 s each on 16 vCPUs (AMD EPYC, Intel Xeon).", "HSE06 levels in VASP, 4 runs (97 to 101 atoms): 282 to 401 s each on 16 vCPUs (AMD EPYC, Intel Xeon).", "r²SCAN optical spectrum in VASP, 4 runs (97 to 101 atoms): 633 to 1,868 s each on 16 vCPUs (AMD EPYC, Intel Xeon).", "r²SCAN response to a field in VASP (again, by damped steps, as the Born charges had missed their sum rule) (99 atoms): 6,030 s on 16 vCPUs (AMD EPYC)."]}